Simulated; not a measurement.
{"formula": "Sr3RhO6", "space_group": "C2/m", "property": "Bader charges", "method": {"name": "r²SCAN, with Bader's analysis of the density", "program": "our DFT code", "known_error": "In our tests on over 100 crystals, our DFT code's and VASP's mean charges of an element differed by 0.01 e in the median, and by about 0.3 e at most, in perchlorates, where our DFT code's match a calculation with all the electrons."}, "notes": ["Sites are numbered by element in the order of the structure's list, and are given only where an element's atoms differ by 0.05 e or more.", "A Bader charge is not an oxidation state: in a salt it's usually smaller, and in an alloy it also counts how the atoms share the space.", "Our own script averages the atoms' charges, and gives any maximum of the density on a bond between two like atoms of a non-metal or metalloid to those atoms.", "The remaining notes are on the crystal's structure and ground state.", "r²SCAN can choose the wrong magnetic order, or give one to a crystal that really has none."], "caution": "The crystal's structure or ground state is in some doubt; see the notes after the results.", "values": {"mean_charges_e": {"Sr": 1.61, "Rh": 2.04, "O": -1.14}, "charges_of_unlike_sites_e": {"Sr1": 1.57, "Sr2": 1.63}, "mean_basin_volumes_Å3": {"Sr": 16.8, "Rh": 9.5, "O": 14.4}}, "structure": {"cell": {"a": 9.997, "b": 5.842, "c": 5.994, "beta": 123.18}, "sites": [["Sr", "2a", 0, 0, 0], ["Sr", "4i", 0.2421, 0, 0.7216], ["Rh", "2d", 0, 0.5, 0.5], ["O", "4i", 0.2867, 0, 0.1835], ["O", "8j", 0.0617, 0.2689, 0.344]], "relaxed_in": "r²SCAN", "starting_structure": "a calculated one from the Alexandria database"}, "ground_state": {"method": "r²SCAN", "program": "our DFT code", "energy_above_hull_meV_per_atom": 36, "magnetic_order": "antiferromagnetic"}, "notes_on_the_results": {"notes": ["The remaining notes are on the crystal's structure and ground state.", "Without a U, the gap in r²SCAN of a compound with moments on an open d shell can be several times too narrow.", "The ground state leaves out spin–orbit coupling, which is strong on Rh, and can change or remove the moments, and with them the order and any gap."]}, "run_times": {"this_property": ["Our DFT code, r²SCAN single point with Bader charges (20 atoms, 150 k-points, spin-polarised): 50 s on 16 vCPUs (AMD EPYC)."]}}